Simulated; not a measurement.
{"formula": "NbOF3", "space_group": "Cmcm", "property": "point defect", "of": {"defect": "F on O's site"}, "method": {"name": "r²SCAN+rVV10 supercell at one k-point, searched from several starting structures in PBEsol, corrected for its size, and set against HSE06's band edges", "program": "VASP 6.6.1, with our DFT code for the band edges and the permittivity, and pydefect 0.10.1 for the correction"}, "notes": ["Charges from +1 to −1 were calculated, in a supercell of 80 atoms whose images lie 11.1 Å apart. There, at one mean-value k-point, away from Γ, VASP relaxed nine defect structures with PBEsol, and then, with r²SCAN+rVV10, the best at each charge that the defect held. A relaxation stops, often at its first step in the second functional, once it is predicted to gain under 4 meV more in the first or 8 meV in the second, and that gain is counted. One that runs out of steps may have up to 50 meV left. The size correction (after Kumagai and Oba) uses a static permittivity of 5 to 161 by axis.", "F₂ and O₂ are taken as no richer than at 1000 K and 1 bar, and all else is at 0 K.", "Only the nearest neighbours are listed, so longer bonds may be left out. In such a compound of Nb, HSE06's gap may be too wide as well as too narrow, and the levels' depths err with it. The edges' error also passes into the formation energies of charged states, and of those with a shallow or localised carrier.", "The remaining notes are on the crystal's structure and ground state.", "In a wide-gap oxide of Ti, V, Nb, Ta, Mo or W, the gap in r²SCAN+rVV10 is typically 0 to 15% below the measured edge of absorption, by our tests."], "caution": "Some of these results are doubtful; see the notes after them.", "values": {"host_band_gap_eV": 4.04, "stable_charges": [1, 0], "further_charges_may_be_stable": true, "transition_levels": [{"charges": "+1/0", "above_valence_band_eV": null, "below_conduction_band_eV": null}], "formation_energy_with_fermi_level_at_valence_band_top_eV": {"+1": -4.19, "0": null}, "formation_energy_with_fermi_level_in_mid_gap_eV": -2.17, "growth_for_these_energies": {"favours_the_defect": "most", "chemical_potentials_from_elements_at_0_K_eV": {"F": -3.8, "O": -3.89}, "in_equilibrium_with": ["solid NbF₅ from the Materials Project", "solid Nb₂F₅ from the Materials Project"]}, "opposite_growth": {"chemical_potentials_from_elements_at_0_K_eV": {"F": -2.56, "O": -1.1}, "in_equilibrium_with": ["O₂ gas at 1000 K and 1 bar", "solid NbO₂F from our own calculations"], "adds_to_formation_energy_eV": 1.54}, "unpaired_electrons": {"+1": 0, "0": 1}}, "structure": {"cell": {"a": 8.184, "b": 5.575, "c": 5.615}, "sites": [["Nb", "4c", 0, 0.2236, 0.25], ["O", "4a", 0, 0, 0], ["F", "4b", 0, 0.5, 0], ["F", "8g", 0.224, 0.2902, 0.25]], "relaxed_in": "r²SCAN+rVV10", "starting_structure": "a calculated one from the Open Quantum Materials Database"}, "ground_state": {"method": "r²SCAN+rVV10", "program": "our DFT code", "energy_above_hull_meV_per_atom": 0, "magnetic_order": "none"}, "notes_on_the_results": {"notes": ["Its formation energy is below zero at every Fermi level, so either the crystal takes up this defect in bulk, or a competing phase that would limit it isn't listed.", "Aligned by the mean electrostatic potential, HSE06's valence-band top lies 0.71 eV below r²SCAN+rVV10's, and its conduction-band bottom 0.36 eV above r²SCAN+rVV10's, whose gap is 2.98 eV with the supercell's settings. Unless it is said below, a deep level stays put while those edges move, so its depth changes by that edge's shift.", "It isn't known whether the defect can turn negative.", "At a charge of +1, it has 2 Nb at 2.01 Å, where O had 2 Nb at 1.88 Å. At a charge of 0 the defect has the localised electron. 34% of its orbital is on one Nb, with 42% in all on three more Nb, up to 5.5 Å away. The first Nb's bond to O, of 1.84 Å, lengthens by 0.03 Å, and its 5 bonds to F, of 1.89 to 2.09 Å, lengthen by between 0.00 and 0.03 Å.", "The following capture's numbers are only for information, and aren't settled, since the energy of one of its two charges isn't. At a charge of 0 the defect can capture a hole from the valence-band top, which frees 3.55 eV. The atoms then move, by 1.2 amu^½ Å in mass-weighted distance, and give 0.63 eV to phonons, so the emission peaks at 2.92 eV. Of that relaxation, 0.48 eV is the correction for the cell's size, mostly for the ions' polarisation beyond it. The motion and its forces are only those within the cell. By the forces that set off that motion, the phonons' mean energy is 81 meV, and so the Huang–Rhys factor is 7.8. That makes the band 0.53 eV wide at half its height in the cold, and 0.56 eV at 300 K. The two states' parabolas cross 3.4 eV up, which is the classical barrier to capture without light. Any error in HSE06's gap passes into these energies.", "At a charge of −1 the extra electrons spread widely from each of the search's usual starting structures that settled in PBEsol, whose conduction band lies too low. So three distorted starting structures were relaxed again at a k-point where that band lies 0.74 eV higher. None gave a settled structure with those electrons localised in the gap. A DX centre isn't ruled out.", "At a charge of 0 the electron is loosely trapped. In our tests such ones came out up to 1.1 eV deeper than in HSE06, so that charge's energy and levels aren't settled.", "These numbers aren't settled, and are only for information. With the Fermi level at the valence-band top, the formation energy came out at −0.63 eV at a charge of 0. A localised carrier's energy is from an orbital of the distorted cell without it, and moves with its band edge from r²SCAN to HSE06. Counted from the valence-band top, the runs put the level (+1/0) at 3.55 eV."], "on_the_method": {"known_error": "This sort of defect wasn't checked systematically, but donors' levels deeper than 0.1 eV were 0.4 eV from measured ones on average, and anion vacancies' 0.6 eV; formation energies were 0.5 eV off for Schottky and Frenkel pairs, nearly all in halides, and a like calculation of neutral oxygen vacancies was 0.8 eV off."}}, "run_times": {"this_property": ["Our DFT code, r²SCAN single point, 2 runs (10 atoms): 5 s (72 k-points) and 8 s (300 k-points) on 4 vCPUs (AMD EPYC).", "Our DFT code, r²SCAN single point with band energies, 2 runs (10 atoms, 72 k-points): 7 s (bands at 4 k-points) and 9 s (bands at 92 k-points) on 4 vCPUs (AMD EPYC).", "Our DFT code, HSE06 single point (10 atoms, 48 k-points): 16 s on 16 vCPUs (AMD EPYC).", "Our DFT code, r²SCAN single point with band energies (10 atoms, 180 k-points, bands at 4 k-points): 6 s on 4 vCPUs (AMD EPYC).", "Our DFT code, r²SCAN DFPT Γ-point phonons, permittivity and Born charges with their ground state (10 atoms, 72 k-points, further k-points of its own for the field's response): 31 s on 16 vCPUs (AMD EPYC).", "pydefect, finite-size charge corrections, 12 runs: 2 to 3 s each on 4 vCPUs, summing to 26 s.", "Its runs, timed or not, include those on the perfect crystal, and any on an element, but not those behind its hull of competing phases."]}}